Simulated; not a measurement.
{"formula": "Na2Ga2GeS6", "space_group": "Fdd2", "property": "second-order optical susceptibility", "method": {"name": "r²SCAN perturbation theory to third order, for the electrons at low frequency with the ions held", "program": "The DFT code, with our own scripts for the figures over directions", "known_error": "In our tests on 17 crystals with gaps over 1.5 eV in r²SCAN, a main entry was typically 15% from the one measured with infrared light and at worst 3 times it, in NaNO₂, and small entries were far rougher."}, "notes": ["The response has local fields but no excitons, and keeps r²SCAN's own gap, which is about 3.3 eV on its k-mesh, though a mesh can miss the band edges.", "d is half of χ⁽²⁾, in Voigt's notation with x, y and z along a, b and c. Symmetry, and Kleinman's at low frequency, gives the entries that aren't listed, and all change sign in the inverted crystal.", "A powder's d is Kurtz and Perry's root mean square over orientations, which ignores phase matching. The largest d is a size, without its sign.", "Miller's ratio is the powder's d over the cube of the mean linear susceptibility.", "The remaining notes are on the crystal's structure and ground state.", "The gap in r²SCAN is typically 20 to 30% too narrow, by our tests."], "values": {"powder_d_pm_per_V": 3.63, "largest_d_with_pump_and_harmonic_polarised_alike_pm_per_V": 5.96, "light_polarised_for_that_d": "at θ = 52° from z and φ = 0° from x", "d_pm_per_V": {"d31": 4.83, "d32": -3.25, "d33": 1.82}, "refractive_indices_for_light_polarised": {"along a": 2.089, "along b": 2.116, "along c": 1.994}, "miller_ratio_pm_per_V": 0.104}, "structure": {"cell": {"a": 12.588, "b": 22.667, "c": 7.322}, "sites": [["Na", "16b", 0.0834, 0.2049, 0], ["Ga", "16b", 0.1092, 0.1171, 0.538], ["Ge", "8a", 0, 0, 0.2536], ["S", "16b", 0.0502, 0.4251, 0.5806], ["S", "16b", 0.0643, 0.3612, 0.0689], ["S", "16b", 0.1109, 0.2735, 0.6763]], "relaxed_in": "r²SCAN", "starting_structure": "a measured one from the Crystallography Open Database"}, "ground_state": {"method": "r²SCAN", "program": "dft", "energy_above_hull_meV_per_atom": 0, "magnetic_order": "none"}, "run_times": {"this_property": ["r²SCAN DFPT Raman tensors and χ⁽²⁾ with their ground state (22 atoms, 9 k-points, 18-point k-mesh for the density and further k-points of its own for the field's response): 11 s on one H100 GPU."]}}